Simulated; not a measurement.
{"formula": "BaZrSb2", "space_group": "R-3m", "property": "electric field gradients and quadrupole couplings", "method": {"name": "r²SCAN+rVV10", "program": "dft", "known_error": "In our tests on 74 crystals, 83 quadrupole couplings of various elements lay typically 10% from the measured ones, and within 25% four times in five, though small ones can be far off."}, "notes": ["The gradients are for atoms at rest. Vzz is the tensor's principal value of largest size. A coupling is the size of eQVzz/h, for the isotope's tabulated quadrupole moment Q (Stone, IAEA, INDC(NDS)-0833, 2021).", "Spin–orbit coupling is left out, which can move the gradients at and beside Sb. In our tests it moved some heavy elements' by next to nothing, and Bi's in Bi₂Se₃ by over half."], "caution": "Some of these results are doubtful; see the notes after them.", "values": {"sites": {"Ba": {"Vzz_1e21_V_per_m2": -3.04, "asymmetry": 0.0, "isotope": "137Ba", "quadrupole_coupling_size_MHz": 17.3, "highest_NQR_line_MHz": 8.67}, "Zr": {"Vzz_1e21_V_per_m2": -2.35, "asymmetry": 0.0, "isotope": "91Zr", "quadrupole_coupling_size_MHz": 10.0, "highest_NQR_line_MHz": 3.0}, "Sb": {"Vzz_1e21_V_per_m2": -2.73, "asymmetry": 0.0, "Vzz_axis": "along c", "isotope": "121Sb", "quadrupole_coupling_size_MHz": 35.8, "highest_NQR_line_MHz": 10.7}}}, "structure": {"cell": {"a": 4.353, "c": 23.535}, "sites": [["Ba", "3a", 0, 0, 0], ["Zr", "3b", 0, 0, 0.5], ["Sb", "6c", 0, 0, 0.2342]], "relaxed_in": "r²SCAN+rVV10", "starting_structure": "a calculated one from the Alexandria database"}, "ground_state": {"method": "r²SCAN+rVV10", "program": "dft", "energy_above_hull_meV_per_atom": 14, "magnetic_order": "none"}, "notes_on_the_results": {"notes": ["By Löwdin's projections, Sb's p orbital along the axis of Vzz holds 1.29 electrons, and the two across it 1.28 each on average. These counts move charge from anions to cations, so they compare only between sites with like neighbours, and to about 0.03 electron. In our tests an imbalance of under 0.2 electron followed the gradient poorly.", "At Ba and Zr, a coarser mesh of k-points may change the gradient by up to a quarter, or by 0.04 × 10²¹ V/m² where it is small."]}, "run_times": {"this_property": ["r²SCAN+rVV10 single point with electric field gradients, 2 runs (4 atoms): 5 s (3,200 k-points) and 23 s (8,788 k-points) on 16 vCPUs.", "r²SCAN+rVV10 single point (4 atoms, 2,025 k-points): 42 s on 4 vCPUs (Intel Xeon).", "Together these used 10 vCPU-minutes."]}}